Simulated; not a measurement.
{"title": "The residual resistivity of ScSi (CrB type) with vacancies on sites of Sc, 6.2 for each 100 of all its sites, which is 12% of its Sc sites", "composition, at.%": {"Sc": 46.7, "Si": 53.3}, "the perfect crystal": "ScSi (CrB type), Cmcm (63)", "series": ["The residual resistivity of ScSi (CrB type) with vacancies on sites of Sc", "The residual resistivity of ScSi (CrB type) with defects, about 6 for each 100 of all the crystal's sites", "The residual resistivity of silicides with vacancies on sites of the other element, about 6 for each 100 of all the crystal's sites"], "method": "The Kubo–Greenwood formula, summed by our own script on the levels and velocities of plane-wave PAW DFT in VASP 6.6.1, in r²SCAN, PBEsol and LDA, all on structures that PBEsol relaxed at 400 eV on 2×2×2 k-points. Each method has one self-consistent run on each cell, on 8 other inequivalent k-points, at 400 eV, with a Gaussian smearing of 0.1 eV and the PBE PAW datasets Si and Sc_sv. The runs have no spin, and no moments were tried. A periodic cell conducts perfectly by itself, so each one's conductivity, as a mean over directions, was summed with an added scattering rate η of 0.1 to 0.5 eV (a Lorentzian's half width), and fitted to 1/(ρ + aη) + cη. The result is the cells' mean ρ, and the extrapolation is our own. The atoms are at rest, so it leaves out phonons, as well as grain boundaries, surfaces, spin–orbit coupling and localisation beyond the cell.", "structures found by": "Three supercells of different shapes each had 96 Sc and 96 Si sites. In each, 12 random Sc atoms were taken out. Each cell was shaken and relaxed on the learned potential PET-MAD, and PBEsol then relaxed its atoms and its cell. The disorder is frozen in, and wasn't annealed. We didn't calculate whether the crystal would hold so much, or would hold it in this form, so a real film may instead have other defects, clusters or a second phase.", "our tests": "We compared about 680 of our results with about 3 defects for each 100 sites, in PBEsol, with the dilute limit by another method and program, which they needn't match exactly. In hosts with ample carriers, about 530 defects with no spin gave a median of 0.99 times that limit, with four fifths between 0.78 and 1.22 times, and all between 0.3 and 2.5. Another 70 weak scatterers, whose limit is under 5 µΩ·cm, gave 0.8 to 2.3 times, and 34 that were run with spin 0.2 to 1.9. In semimetals and other hosts with few carriers, 46 gave 0.1 to 3.3 times. That leaves out the cases that we call unresolved and ten whose guests lay in another place, and no larger amount was compared. The functionals share these errors, so their spread is no bound on them.", "lab check": "This method narrowly passed its lab check on crystals. r²SCAN (or PBEsol, for three with moments) was off by a factor of 1.32 on average, where our limit for passing is 1.35, against the measured residual resistivities of 21 crystals with 2 to 26% of vacancies or solutes. It gave 0.6 to 1.3 times the measured value, but 3.5 times for one nitride whose perfect crystal is unstable. It put in the right order all ten pairs that differ only in amount, and whose measured values differ by over 20%. None had interstitials or exchanged atoms, and none was of NiAl, TiN, Ru, Mo, Rh or Ir.", "results": {"r²SCAN": {"the residual resistivity, in µΩ·cm": 144, "the same from each cell alone, µΩ·cm": [156, 132, 144], "the same from η of 0.2 to 0.6 eV, µΩ·cm": 157, "the same for the perfect crystal, which should give zero, µΩ·cm": 1.4, "states at the Fermi level, per eV and atom": 0.48, "the perfect crystal's states there": 0.49}, "PBEsol": {"the residual resistivity, in µΩ·cm": 140, "the same from each cell alone, µΩ·cm": [153, 133, 133], "the same from η of 0.2 to 0.6 eV, µΩ·cm": 153, "the same for the perfect crystal, which should give zero, µΩ·cm": 1.9, "states at the Fermi level, per eV and atom": 0.53, "the perfect crystal's states there": 0.54}, "LDA": {"the residual resistivity, in µΩ·cm": 142, "the same from each cell alone, µΩ·cm": [155, 136, 136], "the same from η of 0.2 to 0.6 eV, µΩ·cm": 155, "the same for the perfect crystal, which should give zero, µΩ·cm": 2.1, "states at the Fermi level, per eV and atom": 0.54, "the perfect crystal's states there": 0.55}}, "the methods' range, as % of their mean": 3, "the resistivity over the number of defects for each 100 of all the sites, µΩ·cm": {"r²SCAN": 23, "PBEsol": 22, "LDA": 23}, "each element's rough share of the states at the Fermi level within the atoms' spheres, in r²SCAN, %": {"Sc": 87, "Si": 13}, "the relaxed cells, in PBEsol": {"density, g/cm³": 3.19, "the perfect crystal's density, g/cm³": 3.43, "swelling over the perfect crystal with as many sites, % by volume (unsure by 0.5 points or more)": -0.7, "the largest principal strain of any cell against the perfect crystal, at equal volumes, % (unsure by up to 2 points)": 0.3, "rms move of the atoms from their sites, Å": 0.06, "shortest and typical distance from an atom of the first element to the nearest of the second, Å": {"Sc–Sc": [3.23, 3.27], "Sc–Si": [2.61, 2.73], "Si–Si": [2.32, 2.39]}}, "the first cell": {"vectors, Å": [[-13.806, 4.903, -0.001], [-3.943, -9.799, -10.892], [-3.941, -9.796, 10.889]], "atoms, Å": [["Si", -15.7, -13.93, 2.68], ["Si", -15.85, -15.48, 0.87], ["Si", -13.79, -8.99, -0.91], ["Si", -13.85, -10.55, -2.75], ["Si", -13.79, -9.01, 2.72], ["Si", -13.78, -10.58, 0.9], ["Si", -13.81, -9.01, 6.35], ["Si", -13.86, -10.58, 4.55], ["Si", -11.89, -4.09, -4.5], ["Si", -11.83, -5.67, -6.34], ["Si", -11.88, -4.12, -0.94], ["Si", -11.82, -5.67, -2.74], ["Si", -11.76, -4.12, 2.75], ["Si", -11.83, -5.68, 0.91], ["Si", -11.79, -4.14, 6.34], ["Si", -11.83, -5.69, 4.54], ["Si", -15.71, -13.92, -0.9], ["Si", -11.91, -5.68, 8.19], ["Si", -9.84, 0.78, -0.92], ["Si", -9.87, -0.79, -2.74], ["Si", -13.81, -9.02, -8.17], ["Si", -9.81, -0.77, 0.87], ["Si", -13.8, -8.99, -4.55], ["Si", -13.87, -10.58, -6.32], ["Si", -11.91, -13.91, 2.7], ["Si", -11.84, -15.49, 0.91], ["Si", -9.86, -9.0, -4.55], ["Si", -9.81, -10.56, -6.39], ["Si", -9.86, -9.01, -0.9], ["Si", -9.86, -10.6, -2.72], ["Si", -9.86, -9.0, 2.72], ["Si", -9.87, -10.61, 0.91], ["Si", -9.84, -8.99, 6.36], ["Si", -9.84, -10.59, 4.53], ["Si", -5.93, 0.81, -0.89], ["Si", -5.97, -0.75, -2.69], ["Si", -7.88, -4.11, -4.54], ["Si", -7.88, -5.7, -6.37], ["Si", -7.82, -4.11, -0.88], ["Si", -7.89, -5.69, -2.71], ["Si", -7.87, -4.12, 2.71], ["Si", -7.86, -5.69, 0.91], ["Si", -7.94, -4.1, 6.3], ["Si", -7.9, -5.68, 4.52], ["Si", -11.9, -13.91, -0.88], ["Si", -7.87, -5.66, 8.16], ["Si", -9.86, -9.01, -8.19], ["Si", -5.94, -0.79, 0.9], ["Si", -7.82, -13.91, -0.87], ["Si", -7.9, -15.49, -2.71], ["Si", -7.82, -13.92, 2.69], ["Si", -7.87, -15.5, 0.91], ["Si", -3.9, -4.11, -4.51], ["Si", -3.96, -5.67, -6.35], ["Si", -5.91, -9.02, -4.55], ["Si", -5.98, -10.59, -6.4], ["Si", -5.85, -9.01, -0.86], ["Si", -5.93, -10.58, -2.7], ["Si", -5.84, -9.01, 2.68], ["Si", -5.9, -10.6, 0.91], ["Si", -5.92, -9.0, 6.36], ["Si", -5.92, -10.58, 4.53], ["Si", -5.91, -9.02, 9.99], ["Si", -5.92, -10.6, 8.17], ["Si", -3.96, -4.12, -0.9], ["Si", -3.92, -5.68, -2.71], ["Si", -4.01, -4.12, 2.69], ["Si", -3.94, -5.68, 0.9], ["Si", -7.89, -13.9, -4.54], ["Si", -3.93, -5.7, 4.52], ["Si", -5.91, -9.0, -8.16], ["Si", -2.05, -0.79, 0.95], ["Si", -17.81, -9.02, -0.88], ["Si", -17.67, -10.57, -2.74], ["Si", -17.82, -9.02, 2.68], ["Si", -17.74, -10.61, 0.9], ["Si", -17.82, -9.02, 6.38], ["Si", -17.66, -10.53, 4.55], ["Si", -15.7, -4.1, -4.5], ["Si", -15.78, -5.68, -6.33], ["Si", -15.78, -4.1, -0.9], ["Si", -15.78, -5.67, -2.71], ["Si", -15.84, -4.12, 2.69], ["Si", -15.8, -5.69, 0.89], ["Si", -15.78, -4.12, 6.37], ["Si", -15.79, -5.69, 4.53], ["Si", -19.72, -13.9, -0.93], ["Si", -15.71, -5.7, 8.21], ["Si", -13.9, 0.78, -0.95], ["Si", -13.74, -0.78, -2.75], ["Si", -13.81, 0.8, 2.74], ["Si", -13.79, -0.77, 0.9], ["Si", -17.76, -9.01, -4.54], ["Si", -13.74, -0.79, 4.57], ["Si", -15.77, -4.1, -8.16], ["Si", -15.73, -5.67, -10.02], ["Sc", -15.76, -11.17, 2.67], ["Sc", -7.89, 1.36, 0.9], ["Sc", -13.81, -6.23, -0.92], ["Sc", -13.81, -13.31, -2.75], ["Sc", -13.81, -6.26, 2.73], ["Sc", -13.82, -6.29, 6.31], ["Sc", -9.89, -3.52, -6.29], ["Sc", -11.83, -8.42, -6.36], ["Sc", -11.86, -1.36, -0.91], ["Sc", -11.82, -8.42, -2.72], ["Sc", -11.81, -1.36, 2.71], ["Sc", -11.82, -8.42, 0.91], ["Sc", -11.83, -8.43, 4.53], ["Sc", -15.76, -11.17, -0.88], ["Sc", -11.83, -8.45, 8.16], ["Sc", -9.81, -3.53, -2.7], ["Sc", -13.81, -6.26, -8.15], ["Sc", -9.87, -3.53, 0.86], ["Sc", -13.8, -6.23, -4.52], ["Sc", -11.84, -11.16, 2.74], ["Sc", -7.89, -8.46, -9.98], ["Sc", -9.85, -6.27, -4.54], ["Sc", -5.88, -3.52, 4.54], ["Sc", -9.86, -6.27, -0.91], ["Sc", -9.86, -13.35, -2.7], ["Sc", -9.85, -6.24, 2.72], ["Sc", -9.86, -13.34, 0.91], ["Sc", -9.87, -6.24, 6.36], ["Sc", -9.84, -13.35, 4.51], ["Sc", -13.79, -16.03, -0.92], ["Sc", -5.95, -3.52, -2.73], ["Sc", -11.8, -11.15, 6.32], ["Sc", -7.89, -8.45, -6.37], ["Sc", -7.87, -8.44, -2.71], ["Sc", -7.93, -1.37, 2.77], ["Sc", -7.9, -8.43, 0.91], ["Sc", -11.8, -11.15, -4.57], ["Sc", -7.87, -8.43, 4.51], ["Sc", -11.85, -11.16, -0.93], ["Sc", -7.88, -8.41, 8.18], ["Sc", -9.88, -6.24, -8.18], ["Sc", -7.88, -11.16, -0.89], ["Sc", -3.95, -8.43, 8.17], ["Sc", -7.88, -11.16, 2.71], ["Sc", -7.88, -18.23, 0.91], ["Sc", -7.9, -11.15, 6.38], ["Sc", -3.93, -8.43, -6.33], ["Sc", -5.92, -6.27, -4.52], ["Sc", -5.93, -13.34, -6.38], ["Sc", -5.91, -6.24, -0.91], ["Sc", -5.92, -13.33, -2.74], ["Sc", -5.91, -6.24, 2.72], ["Sc", -5.92, -6.26, 6.33], ["Sc", -5.92, -13.32, 4.54], ["Sc", -9.86, -16.06, -0.88], ["Sc", -3.94, -1.38, -0.91], ["Sc", -3.96, -8.43, -2.74], ["Sc", -7.89, -11.16, -4.53], ["Sc", -3.95, -8.45, 4.57], ["Sc", -9.86, -16.07, 2.69], ["Sc", -1.97, -3.53, 0.95], ["Sc", -17.75, -6.25, -0.9], ["Sc", -13.78, -3.56, 8.16], ["Sc", -17.76, -6.25, 2.71], ["Sc", -17.76, -13.36, 0.89], ["Sc", -17.74, -6.27, 6.38], ["Sc", -13.77, -3.51, -6.38], ["Sc", -15.77, -1.34, -4.53], ["Sc", -15.78, -8.45, -6.33], ["Sc", -15.75, -1.35, -0.93], ["Sc", -15.79, -8.43, -2.71], ["Sc", -15.77, -1.37, 2.73], ["Sc", -15.75, -8.42, 0.9], ["Sc", -15.79, -1.37, 6.36], ["Sc", -15.8, -8.45, 4.53], ["Sc", -19.71, -11.15, -0.93], ["Sc", -11.82, 1.3, -2.73], ["Sc", -13.85, 3.54, -0.88], ["Sc", -17.71, -6.25, -8.18], ["Sc", -13.78, -3.54, 0.95], ["Sc", -17.76, -6.26, -4.55], ["Sc", -13.83, -3.54, 4.52], ["Sc", -19.71, -11.14, 2.73], ["Sc", -11.84, 1.37, 0.87]]}, "run_times": ["relaxations with the learned potential PET-MAD, and not DFT, 4 runs (180 to 192 atoms): 20 to 109 s each on 4 vCPUs (Intel Xeon).", "PBEsol relaxation, in VASP, 4 runs (180 to 192 atoms): 1,926 to 2,889 s each on 32 vCPUs (AMD EPYC).", "r²SCAN single point with optical matrix elements, in VASP, 6 runs (180 to 192 atoms): 2,254 to 3,769 s each on 32 vCPUs (AMD EPYC, Intel Xeon).", "PBEsol single point with optical matrix elements, in VASP, 6 runs (180 to 192 atoms): 1,359 to 3,018 s each on 32 vCPUs (AMD EPYC, Intel Xeon).", "LDA single point with optical matrix elements, in VASP, 6 runs (180 to 192 atoms): 1,398 to 2,797 s each on 32 vCPUs (AMD EPYC, Intel Xeon)."]}